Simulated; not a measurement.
{"formula": "C10H20N6NiO8S2", "space_group": "P-1", "property": "electric field gradients and quadrupole couplings", "method": {"name": "r²SCAN+rVV10", "program": "our DFT code", "known_error": "In our tests on 74 crystals, 83 quadrupole couplings of various elements lay typically 10% from the measured ones, and within 25% four times in five, though small ones can be far off."}, "notes": ["The gradients are for atoms at rest. Vzz is the tensor's principal value of largest size. A coupling is the size of eQVzz/h, for the isotope's tabulated quadrupole moment Q (Stone, IAEA, INDC(NDS)-0833, 2021). A site's number counts its element's sites in the structure's order.", "The gradient at Ni is less sure than the known error says. In our repeats of gradients over 0.3 × 10²¹ V/m² that passed our other checks, our DFT code's and VASP's sizes differed by over a quarter at 17 of 48 sites of Ni and 12 of 44 of Ir, against 4% of all others.", "Our tests had no ²H, and no ¹⁴N in a molecule. Where water or a CH₃, NH₃ or NH₄ group turns, a measured coupling is an average, and can be far smaller."], "caution": "Some of these results are doubtful; see the notes after them.", "structure": {"cell": {"a": 6.335, "b": 8.218, "c": 8.861, "alpha": 104.66, "beta": 107.13, "gamma": 97.92}, "sites": [["Ni", "1a", 0, 0, 0], ["C", "2i", 0.1293, 0.8864, 0.2964], ["C", "2i", 0.2555, 0.3176, 0.4777], ["C", "2i", 0.294, 0.614, 0.8867], ["C", "2i", 0.3932, 0.5271, 0.0118], ["C", "2i", 0.414, 0.428, 0.4249], ["O", "2i", 0.0425, 0.3013, 0.4144], ["O", "2i", 0.0876, 0.5384, 0.7873], ["O", "2i", 0.3418, 0.2465, 0.5832], ["O", "2i", 0.403, 0.7465, 0.8788], ["N", "2i", 0.0887, 0.1098, 0.7423], ["N", "2i", 0.1839, 0.0418, 0.8722], ["N", "2i", 0.2296, 0.831, 0.4204], ["H", "2i", 0.0324, 0.6056, 0.702], ["H", "2i", 0.1364, 0.7823, 0.4829], ["H", "2i", 0.1894, 0.1524, 0.6788], ["H", "2i", 0.2216, 0.9264, 0.8229], ["H", "2i", 0.2667, 0.4161, 1.0003], ["H", "2i", 0.3352, 0.1272, 0.9522], ["H", "2i", 0.3185, 0.4828, 0.3342], ["H", "2i", 0.3886, 0.8107, 0.4326], ["H", "2i", 0.4376, 0.6197, 0.1356], ["H", "2i", 0.5026, 0.3429, 0.3632], ["S", "2i", 0.279, 0.9581, 0.1834]], "relaxed_in": "r²SCAN+rVV10", "starting_structure": "a measured one from the Crystallography Open Database"}, "values": {"sites": {"Ni": {"Vzz_1e21_V_per_m2": -17.2, "asymmetry": 0.46, "isotope": "61Ni", "quadrupole_coupling_size_MHz": 67.6, "highest_NQR_line_MHz": 34.9}, "C1": {"Vzz_1e21_V_per_m2": 2.67, "asymmetry": 0.36}, "C2": {"Vzz_1e21_V_per_m2": 4.14, "asymmetry": 0.43}, "C3": {"Vzz_1e21_V_per_m2": 4.13, "asymmetry": 0.67}, "C4": {"Vzz_1e21_V_per_m2": -1.19, "asymmetry": 0.7}, "C5": {"Vzz_1e21_V_per_m2": -1.0, "asymmetry": 0.83}, "O1": {"Vzz_1e21_V_per_m2": -10.6, "asymmetry": 0.89, "isotope": "17O", "quadrupole_coupling_size_MHz": 6.58, "highest_NQR_line_MHz": 1.77}, "O2": {"Vzz_1e21_V_per_m2": 11.3, "asymmetry": 0.17, "isotope": "17O", "quadrupole_coupling_size_MHz": 6.99, "highest_NQR_line_MHz": 2.08}, "O3": {"Vzz_1e21_V_per_m2": -12.1, "asymmetry": 0.59, "isotope": "17O", "quadrupole_coupling_size_MHz": 7.47, "highest_NQR_line_MHz": 2.12}, "O4": {"Vzz_1e21_V_per_m2": -12.8, "asymmetry": 0.39, "isotope": "17O", "quadrupole_coupling_size_MHz": 7.9, "highest_NQR_line_MHz": 2.3}, "N1": {"Vzz_1e21_V_per_m2": -10.9, "asymmetry": 0.77, "Vzz_axis": "at 89° to the line to its nearest atom, an H", "isotope": "14N", "quadrupole_coupling_size_MHz": 5.36, "highest_NQR_line_MHz": 5.05}, "N2": {"Vzz_1e21_V_per_m2": 8.6, "asymmetry": 0.59, "Vzz_axis": "towards a neighbouring N", "isotope": "14N", "quadrupole_coupling_size_MHz": 4.25, "highest_NQR_line_MHz": 3.82}, "N3": {"Vzz_1e21_V_per_m2": -6.68, "asymmetry": 0.53, "Vzz_axis": "at 85° to the line to its nearest atom, an H", "isotope": "14N", "quadrupole_coupling_size_MHz": 3.3, "highest_NQR_line_MHz": 2.91}, "H1": {"Vzz_1e21_V_per_m2": 1.37, "asymmetry": 0.24, "isotope": "2H", "quadrupole_coupling_size_MHz": 0.095, "highest_NQR_line_MHz": 0.077}, "H2": {"Vzz_1e21_V_per_m2": 2.82, "asymmetry": 0.21, "isotope": "2H", "quadrupole_coupling_size_MHz": 0.195, "highest_NQR_line_MHz": 0.156}, "H3": {"Vzz_1e21_V_per_m2": 2.22, "asymmetry": 0.31, "isotope": "2H", "quadrupole_coupling_size_MHz": 0.154, "highest_NQR_line_MHz": 0.127}, "H4": {"Vzz_1e21_V_per_m2": 2.94, "asymmetry": 0.11, "isotope": "2H", "quadrupole_coupling_size_MHz": 0.203, "highest_NQR_line_MHz": 0.158}, "H5": {"Vzz_1e21_V_per_m2": 2.76, "asymmetry": 0.03, "isotope": "2H", "quadrupole_coupling_size_MHz": 0.191, "highest_NQR_line_MHz": 0.145}, "H6": {"Vzz_1e21_V_per_m2": 2.55, "asymmetry": 0.16, "isotope": "2H", "quadrupole_coupling_size_MHz": 0.176, "highest_NQR_line_MHz": 0.139}, "H7": {"Vzz_1e21_V_per_m2": 2.74, "asymmetry": 0.03, "isotope": "2H", "quadrupole_coupling_size_MHz": 0.19, "highest_NQR_line_MHz": 0.144}, "H8": {"Vzz_1e21_V_per_m2": 2.98, "asymmetry": 0.21, "isotope": "2H", "quadrupole_coupling_size_MHz": 0.206, "highest_NQR_line_MHz": 0.165}, "H9": {"Vzz_1e21_V_per_m2": 2.61, "asymmetry": 0.01, "isotope": "2H", "quadrupole_coupling_size_MHz": 0.181, "highest_NQR_line_MHz": 0.136}, "H10": {"Vzz_1e21_V_per_m2": 2.65, "asymmetry": 0.02, "isotope": "2H", "quadrupole_coupling_size_MHz": 0.183, "highest_NQR_line_MHz": 0.138}, "S": {"Vzz_1e21_V_per_m2": 19.4, "asymmetry": 0.35, "isotope": "33S", "quadrupole_coupling_size_MHz": 32.5, "highest_NQR_line_MHz": 16.6}}}, "ground_state": {"method": "r²SCAN+rVV10", "program": "our DFT code", "energy_above_hull_meV_per_atom": 154, "magnetic_order": "none"}, "notes_on_the_results": {"notes": ["By Löwdin's projections, N1's p orbital along the axis of Vzz holds 1.64 electrons, and the two across it 1.16 each on average; N2's p orbital along the axis of Vzz holds 1.07 electrons, and the two across it 1.49 each on average; N3's p orbital along the axis of Vzz holds 1.62 electrons, and the two across it 1.29 each on average. These counts move charge from anions to cations, so they compare only between sites with like neighbours, and to about 0.03 electron. In our tests such counts followed large changes of a gradient, but not always those of about 10%.", "Where the asymmetry is near 1, Vzz's sign and axis say little.", "The remaining notes are on the crystal's structure and ground state.", "Its volume ends 6% smaller than in the measured structure from which it began. The calculation leaves out thermal and zero-point expansion.", "In our tests on crystals of molecules, so narrow a gap in r²SCAN+rVV10 was typically 40 to 50% narrower than HSE06's."]}, "run_times": {"this_property": ["Our DFT code, r²SCAN+rVV10 single point with electric field gradients (47 atoms, 96 k-points): 20 s on 16 vCPUs (AMD EPYC).", "Our DFT code, r²SCAN+rVV10 single point (47 atoms, 96 k-points): 30 s on 16 vCPUs (AMD EPYC).", "Together these used 13 vCPU-minutes."]}}